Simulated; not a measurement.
{"formula": "Cs2SrHgF6", "space_group": "Fm-3m", "property": "orbital make-up of the electronic states", "method": {"name": "r²SCAN, with Löwdin's projections of the states", "program": "our DFT code", "known_error": "In our tests on 61 crystals, our DFT code and VASP agreed within 0.05 eV on a centre and 1 point on a share nine times in ten, but another choice of orbitals often changes a share by 10 to 60% of itself, and typically moves a centre by 0.1 eV, or by 0.3 for an early metal's d and 0.7 for a metal's p."}, "notes": ["Our DFT code projects the states on free atoms' orbitals, made orthogonal by Löwdin's method, and our own script averages over energy, so counts and shares are approximate.", "A shell's centre is the mean energy of the middle 80% of its filled states, over all its element's atoms, and its marks are the means around their 10% and 90% points. Its count includes its share of the bonds, so a formally empty shell has one too.", "What a shell has below the lowest energy that is counted, as in the 2s bands of N, O and F, is left out, so its count can be short.", "Energies are from the valence-band top, and states are counted down to −12 eV, or −17 for Cs 5p and Hg 5d. A shell may have gaps between its marks, so its centre is a mean and needn't be a level. Weight in a distant band can pull a mark far out, and the centre too.", "The shares of the highest filled and the lowest empty state are means over any states that are degenerate with them. Those within 0.3 eV can differ, since a flatter band nearby can outweigh that state.", "The empty d shell of Sr is projected on for the shares, and not for the counts.", "The empty d shell of Cs isn't projected on, so the other atoms' shares take in part of that weight.", "The d shell of Sr is wide enough to take in part of the neighbours' states, so its weight in the filled states can be too high.", "These states are calculated without spin–orbit coupling, which would split Cs 5p and Hg 5d.", "The remaining notes are on the crystal's structure and ground state.", "The gap of a halide in r²SCAN is typically 25 to 35% too narrow, by our tests.", "With spin–orbit coupling a gap in r²SCAN is usually too narrow, so it needn't be nearer the real one than the gap without."], "caution": "Some of these results are doubtful; see the notes after them.", "structure": {"cell": {"a": 9.346}, "sites": [["Cs", "8c", 0.25, 0.25, 0.25], ["Sr", "4a", 0, 0, 0], ["Hg", "4b", 0.5, 0.5, 0.5], ["F", "24e", 0.2539, 0, 0]], "relaxed_in": "r²SCAN", "starting_structure": "a calculated one from the Alexandria database"}, "values": {"filled_shells": {"Cs 5p": {"electrons_per_atom": 6.0, "centre_eV": -5.8, "lower_mark_eV": -6.0, "upper_mark_eV": -5.3}, "Hg 5d": {"electrons_per_atom": 9.9, "centre_eV": -3.51, "lower_mark_eV": -4.6, "upper_mark_eV": -0.5}, "F 2p": {"electrons_per_atom": 5.8, "centre_eV": -1.84, "lower_mark_eV": -3.5, "upper_mark_eV": -1.0}}, "shares_within_0.3_eV_of_the_valence_band_top_percent": {"F 2p": 63, "Hg 5d": 33, "Sr 4d": 1, "the rest": 3}, "shares_within_0.3_eV_of_the_conduction_band_bottom_percent": {"F 2p": 16, "the rest": 83}, "shares_of_the_highest_filled_state_percent": {"F 2p": 66, "Hg 5d": 32, "the rest": 2}, "shares_of_the_lowest_empty_state_percent": {"F 2p": 14, "the rest": 86}}, "ground_state": {"method": "r²SCAN", "program": "our DFT code", "energy_above_hull_meV_per_atom": 25, "magnetic_order": "none"}, "notes_on_the_results": {"notes": ["The highest energy at which Cs 5p holds most of the states is −5.53 eV, and the next band begins 0.85 eV above that.", "The rest of the states lies in shells that aren't named, such as most elements' outer s, or in no orbital, as between the atoms. At the conduction-band bottom it is so large that the named shells are a poor description. Most metals' empty p shells aren't projected on, so their neighbours' counts and shares take in part of that weight."]}, "run_times": {"this_property": ["Our DFT code, r²SCAN single point with density of states, 2 runs (10 atoms, 5×5×5 k-mesh, 11×11×11 k-mesh for the density of states): 7 to 10 s each on 16 vCPUs (Intel Xeon).", "Of these, the runs added for the analysis of the shells (methods run: r²SCAN) used 1.9 vCPU-minutes.", "Of these, the runs added for the analysis of the band edges (methods run: r²SCAN) used 2.7 vCPU-minutes.", "A calculation may also rest on runs that weren't added for it."]}}